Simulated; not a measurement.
{"formula": "Co2GeSi", "space_group": "P2_1", "property": "electric field gradients and quadrupole couplings", "method": {"name": "r²SCAN", "program": "dft", "known_error": "In our tests on 74 crystals, 83 quadrupole couplings of various elements lay typically 10% from the measured ones, and within 25% four times in five, though small ones can be far off."}, "notes": ["The gradients are for atoms at rest. Vzz is the tensor's principal value of largest size. A coupling is the size of eQVzz/h, for the isotope's tabulated quadrupole moment Q (Stone, IAEA, INDC(NDS)-0833, 2021). A site's number counts its element's sites in the structure's order.", "The remaining notes are on the crystal's structure and ground state.", "r²SCAN puts the magnetic metals Cr, Fe and Co too low in energy beside many of their compounds, so one that has been made can seem unstable, most of all where that element is among its competing phases."], "caution": "Some of these results are doubtful; see the notes after them.", "structure": {"cell": {"a": 4.477, "b": 4.479, "c": 4.49, "beta": 90.57}, "sites": [["Co", "2a", 0.1372, 0, 0.3854], ["Co", "2a", 0.3542, 0.2816, 0.8968], ["Ge", "2a", 0.3398, 0.4851, 0.4057], ["Si", "2a", 0.1556, 0.8008, 0.9129]], "relaxed_in": "r²SCAN", "starting_structure": "a calculated one from the Materials Project"}, "values": {"sites": {"Co1": {"Vzz_1e21_V_per_m2": 0.65, "asymmetry": 0.51, "Vzz_axis": "at 22° to its shortest bond (to Si)", "isotope": "59Co", "quadrupole_coupling_size_MHz": 6.56, "highest_NQR_line_MHz": 1.37}, "Co2": {"Vzz_1e21_V_per_m2": 1.16, "asymmetry": 0.32, "Vzz_axis": "at 78° to its shortest bond (to Si)", "isotope": "59Co", "quadrupole_coupling_size_MHz": 11.8, "highest_NQR_line_MHz": 2.51}, "Ge": {"Vzz_1e21_V_per_m2": -6.56, "asymmetry": 0.23, "isotope": "73Ge", "quadrupole_coupling_size_MHz": 31.1, "highest_NQR_line_MHz": 5.16}, "Si": {"Vzz_1e21_V_per_m2": -2.96, "asymmetry": 0.26}}}, "ground_state": {"method": "r²SCAN", "program": "dft", "energy_above_hull_meV_per_atom": 70, "magnetic_order": "none"}, "notes_on_the_results": {"notes": ["By Löwdin's projections, Co1's d orbitals hold 8.09 electrons, and dxy + dx²−y² − (dxz + dyz)/2 − dz² is +0.01, with z along the axis of Vzz; Co2's d orbitals hold 8.08 electrons, and dxy + dx²−y² − (dxz + dyz)/2 − dz² is +0.02, with z along the axis of Vzz. These counts move charge from anions to cations, so they compare only between sites with like neighbours, and to about 0.03 electron. A positive imbalance makes Vzz more positive, but uneven p orbitals, which aren't counted, often outweigh it.", "At Ge and Si, a coarser mesh of k-points may change the gradient by up to a quarter, or by 0.04 × 10²¹ V/m² where it is small."]}, "run_times": {"this_property": ["r²SCAN single point with electric field gradients, 2 runs (8 atoms): 37 s (1,960 k-points) and 72 s (4,212 k-points) on 16 vCPUs (AMD EPYC).", "r²SCAN single point (8 atoms, 972 k-points): 40 s on 16 vCPUs (AMD EPYC).", "Together these used 40 vCPU-minutes."]}}